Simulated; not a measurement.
{"formula": "C16H32N2O9", "space_group": "C2", "property": "relaxed structure and formation energy", "method": {"name": "r²SCAN+rVV10", "program": "dft", "known_error": "On molecular and organic crystals with hydrogen in our tests, none with a Hubbard U, it put 14 formation energies 0.1 eV per atom below their measured enthalpies, and made volumes 5% too small, on average. Its competing phases and elements may have used any of our builds. Put on one zero, their energies agreed within 0.13 meV per atom in nine of ten, but about one magnetic run in fifty ended in another state."}, "notes": ["The hull is built from a list of measured and predicted phases of these elements, in the same method. Most of those were relaxed by a learned potential and then loosely by DFT, which in a few left the potential's cell as it was.", "The formation energy leaves out zero-point energy, which matters with so much hydrogen.", "The cohesive energy is relative to free atoms, and not to free molecules.", "An organic compound can lie far above the hull and still keep, since its bonds change only over high barriers.", "The groups are judged by their atoms' distances, and leave out bonds to metals.", "A label such as C1 counts that element's sites, in the structure's order.", "The formation energy is relative to graphite, H₂ molecules, O₂ molecules and N₂ molecules.", "Our list of phases has no other structure of this formula, so none was compared.", "In a crystal of molecules, the gap in r²SCAN+rVV10 was typically 35 to 45% narrower than by G₀W₀ in our tests."], "values": {"formation_energy_eV_per_atom": -0.418, "energy_above_hull_meV_per_atom": 165, "cohesive_energy_eV_per_atom": 4.37, "band_gap_eV": 5.43, "gap_is_direct": false, "least_direct_gap_eV": 5.49, "density_g_per_cm3": 1.59, "volume_Å3_per_atom": 7.01, "magnetic_order": "none", "covalent_groups_of_non_metals_per_formula_unit": {"C8H15NO4": 2, "H2O": 1}, "dimensions_of_bonding": 0, "is_polar": true, "nearest_neighbours_Å": {"H–O": 0.98, "C–H": 1.09, "C–N": 1.48}, "neighbours": {"C1": "2 H at 1.10 Å (107° apart), 1 O at 1.42 Å and 1 C at 1.52 Å (O–C–C 114°)", "C2": "2 H at 1.09 Å (109° apart), 1 N at 1.49 Å and 1 C at 1.52 Å (N–C–C 103°)", "C3 and C7": "1 H at 1.10 Å, 1 N at 1.48 to 1.50 Å and 2 C at 1.52 to 1.53 Å", "C4": "2 H at 1.09 Å (108° apart) and 2 C at 1.52 Å (C–C–C 101°)", "C5, C6 and C8": "1 H at 1.10 Å, 1 O at 1.41 to 1.42 Å and 2 C at 1.52 to 1.53 Å", "H1, H2, H5, H6, H7, H8, H9, H11, H13, H15 and H16": "1 C at 1.09 to 1.10 Å", "H3": "1 O at 1.02 Å, facing 1 N at 1.66 Å (O–H···N 174°)", "H4": "1 O at 0.98 Å, facing 1 O at 1.82 Å (O–H···O 161°)", "H10, H12 and H14": "1 O at 0.98 to 1.00 Å, facing 1 O at 1.67 to 1.74 Å (O–H···O 163 to 177°)", "O1": "2 H at 1.02 Å (108° apart)", "O2, O3, O4 and O5": "1 H at 0.98 to 1.00 Å and 1 C at 1.41 to 1.42 Å", "N": "3 C (1 at 1.48, 1 at 1.49 and 1 at 1.50 Å)"}, "lowest_mixture_of_other_formulas": [{"formula": "H2O", "space_group": "R-3", "share_of_atoms": 0.356, "formation_energy_eV_per_atom": -1.067, "structure_is_from": "the Materials Project"}, {"formula": "NH3·H2O", "space_group": "Pbca", "share_of_atoms": 0.237, "formation_energy_eV_per_atom": -0.675}, {"formula": "C", "share_of_atoms": 0.237}, {"formula": "CH4", "space_group": "I-43m", "share_of_atoms": 0.17, "formation_energy_eV_per_atom": -0.258, "structure_is_from": "the Materials Project"}], "energy_above_that_mixture_meV_per_atom": 165}, "structure": {"cell": {"a": 12.199, "b": 7.221, "c": 9.414, "beta": 94.18}, "sites": [["C", "4c", 0.0188, 0, 0.2016], ["C", "4c", 0.0562, 0.3655, 0.3364], ["C", "4c", 0.115, 0.1198, 0.1652], ["C", "4c", 0.1201, 0.5338, 0.3922], ["C", "4c", 0.1999, 0.723, 0.8035], ["C", "4c", 0.2271, 0.0585, 0.2316], ["C", "4c", 0.2254, 0.3879, 0.2201], ["C", "4c", 0.2376, 0.4762, 0.3687], ["H", "4c", 0.0313, 0.3914, 0.689], ["H", "4c", 0.0241, 0.8712, 0.1404], ["H", "4c", 0.0379, 0.4351, 0.0759], ["H", "4c", 0.0478, 1.0132, 0.6182], ["H", "4c", 0.0584, 0.0675, 0.836], ["H", "4c", 0.0657, 0.2535, 0.414], ["H", "4c", 0.0983, 0.6583, 0.3302], ["H", "4c", 0.1074, 0.564, 0.5033], ["H", "4c", 0.1183, 0.1124, 0.0489], ["H", "4c", 0.1098, 0.639, 0.9591], ["H", "4c", 0.1238, 0.7294, 0.7344], ["H", "4c", 0.2045, 0.2154, 0.6907], ["H", "4c", 0.2224, 0.0508, 0.3472], ["H", "4c", 0.2308, 0.8489, 0.0919], ["H", "4c", 0.2379, 0.4946, 0.1399], ["H", "4c", 0.2347, 0.8716, 0.5522], ["O", "2a", 0, 0.5183, 0], ["O", "4c", 0.0181, 0.9562, 0.3481], ["O", "4c", 0.1752, 0.719, 0.9487], ["O", "4c", 0.1834, 0.1202, 0.6187], ["O", "4c", 0.2347, 0.3852, 0.8145], ["N", "4c", 0.1092, 0.3179, 0.2032]], "relaxed_in": "r²SCAN+rVV10", "before_relaxation": {"source": "a measured one from the Crystallography Open Database", "space_group": "C2", "cell": {"a": 12.427, "b": 7.302, "c": 9.571, "beta": 93.84}, "sites": [["C", "4c", 0.0194, 0, 0.2003], ["C", "4c", 0.0581, 0.3601, 0.3372], ["C", "4c", 0.1145, 0.118, 0.1663], ["C", "4c", 0.1202, 0.5271, 0.3916], ["C", "4c", 0.2035, 0.7178, 0.8023], ["C", "4c", 0.2241, 0.0562, 0.2318], ["C", "4c", 0.224, 0.3828, 0.2208], ["C", "4c", 0.2353, 0.4707, 0.3668], ["H", "4c", 0.018, 0.3829, 0.6822], ["H", "4c", 0.0223, 0.8849, 0.1465], ["H", "4c", 0.032, 0.4472, 0.059], ["H", "4c", 0.0364, 0.9881, 0.629], ["H", "4c", 0.0477, 0.0584, 0.8323], ["H", "4c", 0.0687, 0.263, 0.4056], ["H", "4c", 0.0998, 0.636, 0.337], ["H", "4c", 0.1088, 0.5477, 0.491], ["H", "4c", 0.1188, 0.1136, 0.0651], ["H", "4c", 0.1257, 0.6488, 0.9497], ["H", "4c", 0.1384, 0.7204, 0.7407], ["H", "4c", 0.2031, 0.1924, 0.6823], ["H", "4c", 0.2199, 0.0456, 0.3319], ["H", "4c", 0.2333, 0.8626, 0.1117], ["H", "4c", 0.234, 0.4732, 0.1487], ["H", "4c", 0.2411, 0.8792, 0.5641], ["O", "2a", 0, 0.5176, 0], ["O", "4c", 0.0176, 0.9537, 0.3443], ["O", "4c", 0.1785, 0.715, 0.9457], ["O", "4c", 0.1862, 0.113, 0.6217], ["O", "4c", 0.2386, 0.3838, 0.8131], ["N", "4c", 0.109, 0.3145, 0.2041]]}}, "measured": ["Measured at 100 K: a = 12.427 Å, b = 7.302 Å, c = 9.571 Å and β = 93.84° (Thompson et al., Acta Crystallographica C, 2008; COD 2016868). The relaxed volume is 4.6% smaller. In the measured cell, the relaxed fractional coordinates put every atom but H within 0.06 Å of its measured place, and every H within 0.25 Å. A measured place of H is often rough, above all where it was found with X-rays, which hardly see H and put it too near the atom that it is bonded to."], "notes_on_the_results": {"notes": ["DFT reaches this structure both by itself and after a learned potential has taken the relaxation's first steps. No distortion of lower symmetry was looked for, except any that an order of spins or orbitals brings, so the crystal may be unstable against one.", "The strongest bonds, judged by their lengths, form separate C₈H₁₅O₄N and H₂O groups, and the shortest contact between those is H–N at 1.66 Å. Between atoms other than H it is O–O at 2.65 Å.", "No moments survive from a start with parallel spins.", "The band gap is indirect, from Γ to the zone-boundary point k = (1, 0, 0). The least direct gap lies at a point near k = (0.45, 0, −0.13). Here k is in the reciprocal axes of the conventional cell."]}, "run_times": {"relaxation_and_ground_state": ["The learned potential PET-MAD, first guess at the structure, which DFT may not use (59 atoms): 46 s on 4 vCPUs (AMD EPYC).", "r²SCAN+rVV10 single point, 2 runs (59 atoms, 24 k-points, spin-polarised): 20 to 26 s each on 16 vCPUs (Intel Xeon).", "r²SCAN+rVV10 relaxation, 4 runs (59 atoms): from 11 s (18 k-points, 8 steps) to 30 s (90 k-points, 2 steps) on 16 vCPUs, summing to 91 s.", "r²SCAN+rVV10 single point with band energies, 3 runs (59 atoms, 30 k-points): from 12 s (bands at 20 k-points) to 46 s (bands at 72 k-points) on 16 vCPUs (Intel Xeon), summing to 70 s.", "Together these used 58 vCPU-minutes."]}}